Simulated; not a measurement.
{"formula": "Ba12Ga3O4", "space_group": "Im-3", "property": "optical response and colour of a metal", "method": {"name": "r²SCAN+rVV10", "program": "dft", "known_error": "In our tests on 21 metals, its reflectance near 633 nm missed the measured one by 4 percentage points in the median, but by 19 to 28 in copper, TiN and AuAl₂, and in an earlier test by 38 in VN."}, "notes": ["The spectrum is that of independent particles, without local fields or spin–orbit coupling. The free electrons' damping isn't calculated, but taken as 0.1 eV. The transitions between bands are smeared by 0.1 eV, and their lifetimes, which would smooth peaks and dips, are left out.", "A reflectance is a flat surface's at normal incidence, and the colour is that of its mirror reflection in daylight. They and ε are means over polarisations. The film is free-standing and has that mean ε, and the sunlight is AM1.5G. The sphere is far smaller than the wavelength, and a value for a range is a mean over photon energy.", "The lowest plasmon is taken as the first energy at which ε₁ rises through zero with an ε₂ under 2, or under 5 if that zero is sharp."], "values": {"unscreened_plasma_energy_of_free_electrons_eV": 1.7, "lowest_plasmon_eV": null, "interband_onset_eV": null, "reflectance_percent": {"450 nm": 42, "550 nm": 39, "633 nm": 39, "650 nm": 40}, "permittivity_at_633_nm": {"ε1": 0.31, "ε2": 8.8}, "interband_ε2": {"0.5 eV": 23, "0.75 eV": 31, "1 eV": 24, "1.25 eV": 18, "1.5 eV": 12, "2 eV": 8.8, "3 eV": 6.0, "5 eV": 2.7}, "colour_CIELAB": {"L*": 69, "a*": 1, "b*": -2, "C*": 2}, "sunlight_absorbed_by_an_opaque_piece_percent": 53, "daylight_through_a_10_nm_film_percent": 45, "absorption_of_a_small_sphere_in_water_um2_per_um3": {"400 to 700 nm": 30, "700 to 1350 nm": 9.9}, "mean_interband_ε2_from_800_to_2500_nm": 23}, "structure": {"cell": {"a": 10.826}, "sites": [["Ba", "24g", 0, 0.2271, 0.2819], ["Ga", "6b", 0, 0.5, 0.5], ["O", "8c", 0.25, 0.25, 0.25]], "relaxed_in": "r²SCAN+rVV10", "starting_structure": "a calculated one from the Alexandria database"}, "ground_state": {"method": "r²SCAN+rVV10", "program": "dft", "energy_above_hull_meV_per_atom": 23, "magnetic_order": "none"}, "notes_on_the_results": {"notes": ["The mean ε₁ first rises through zero at 0.34 eV, but with an ε₂ of 29 that is too damped to count as a plasmon. The mean ε has no plasmon up to 17 eV.", "Up to 8 eV, the mean ε₂ of the transitions between bands has a local peak of 33 at 0.7 eV. It is already over 1 at 0.3 eV, the lowest energy that is looked at, so no onset is given.", "Between 0.5 and 5 eV, a small sphere of it in water absorbs with its most prominent peak at 3.40 eV, where its cross-section for each volume is 66 μm² per μm³ and ε is −1.1 + 4.0i. The sphere's plasmon needs ε₁ near −3.5 and a small ε₂."]}, "run_times": {"this_property": ["r²SCAN+rVV10 single point with independent-particle optics (19 atoms, 5×5×5 k-mesh, 228 empty bands): 12 min on 16 vCPUs (AMD EPYC)."]}}